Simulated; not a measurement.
{"formula": "MnOSe", "space_group": "Pnma", "property": "relaxed structure and formation energy", "method": {"name": "r²SCAN+rVV10", "program": "dft", "known_error": "On layered crystals in our tests, it missed measured formation enthalpies by 0.08 eV per atom and volumes by 1.9% on average. Its competing phases and elements may have used any of our builds. Put on one zero, their energies agreed within 0.13 meV per atom in nine of ten, but about one magnetic run in fifty ended in another state."}, "notes": ["A learned potential took the relaxation's first steps, and DFT finished it. No distortion of lower symmetry was looked for, except any that an order of spins or orbitals brings, so the crystal may be unstable against one.", "The hull is built from a list of measured and predicted phases of these elements, in the same method. Most of those were relaxed by a learned potential and then loosely by DFT, which in a few left the potential's cell as it was.", "In our tests the cohesive energies of 22 transition metals missed by 0.4 eV per atom on average, and a compound carries its elements' errors in proportion.", "Our list of phases has no other structure of this formula, so none was compared.", "Its gap is called direct or indirect in the zone of the magnetic cell, which is twice as large as the crystal's primitive cell and folds its bands.", "Without a U, the gap in r²SCAN+rVV10 of a compound with moments on an open d shell can be several times too narrow.", "r²SCAN+rVV10 can choose the wrong magnetic order, or give one to a crystal that really has none."], "caution": "Some of these results are doubtful; see the notes after them.", "structure": {"cell": {"a": 5.494, "b": 3.168, "c": 10.77}, "sites": [["Mn", "4c", 0.2161, 0.25, 0.0003], ["O", "4c", 0.4161, 0.25, 0.5848], ["Se", "4c", 0.0784, 0.25, 0.3641]], "relaxed_in": "r²SCAN+rVV10", "before_relaxation": {"source": "a calculated one from the Alexandria database", "space_group": "Pnma", "cell": {"a": 5.79, "b": 3.245, "c": 11.5}, "sites": [["Mn", "4c", 0.2142, 0.25, 0.0031], ["O", "4c", 0.4188, 0.25, 0.5814], ["Se", "4c", 0.0726, 0.25, 0.3709]]}}, "values": {"formation_energy_eV_per_atom": -1.27, "energy_above_hull_meV_per_atom": 141, "cohesive_energy_eV_per_atom": 4.27, "band_gap_eV": 0.17, "gap_is_direct": false, "least_direct_gap_eV": 0.71, "density_g_per_cm3": 5.31, "volume_Å3_per_atom": 15.62, "magnetic_order": "antiferromagnetic", "kind_of_order_is_decided_in_this_method": true, "net_moment_μB_per_formula_unit": 0.0, "dimensions_of_bonding": 2, "is_polar": false, "nearest_neighbours_Å": {"Mn–O": 1.89, "Mn–Se": 2.44}, "neighbours": {"Mn": "3 O (1 at 1.89 and 2 at 1.97 Å) and 3 Se (2 at 2.44 and 1 at 2.47 Å) [MnO₃Se₃ octahedron, angles 81 to 107°]", "O": "3 Mn (1 at 1.89 and 2 at 1.97 Å)", "Se": "3 Mn (2 at 2.44 and 1 at 2.47 Å)"}, "shortest_distances_of_other_pairs_Å": {"Mn–Mn": 2.85}, "lowest_mixture_of_other_formulas": [{"formula": "Mn3O4", "space_group": "I4_1/amd", "share_of_atoms": 0.583, "formation_energy_eV_per_atom": -2.125}, {"formula": "MnSe2", "space_group": "P-3m1", "share_of_atoms": 0.25, "formation_energy_eV_per_atom": -0.685, "structure_is_by_analogy": true}, {"formula": "Se", "share_of_atoms": 0.167}], "energy_above_that_mixture_meV_per_atom": 141}, "notes_on_the_results": {"notes": ["Through its 3 O and 3 Se, Mn shares edges with 6 Mn.", "The strongest bonds, judged by their lengths, form layers, and the shortest contact between those is O–Se at 3.40 Å.", "The formation energy is relative to antiferromagnetic δ-Mn (lower in r²SCAN+rVV10 than its usual form), O₂ molecules and trigonal Se.", "The MnSe₂ in the mixture lies 50 meV per atom below a measured form, which is in space group Pa-3 (COD 1010097).", "The relaxed crystal is itself among the listed phases, one from Alexandria.", "In its magnetic order, a distortion strains the crystal by up to 0.3%, which is averaged out in the structure that is given."]}, "run_times": {"relaxation_and_ground_state": ["The learned potential PET-OMat, first guess at the structure, which DFT may not use (12 atoms): 10 s on 4 vCPUs (AMD EPYC).", "r²SCAN+rVV10 single point, 2 runs (12 atoms): 9 s (40 k-points, spin-polarised) and 13 s (240 k-points, light settings) on 4 vCPUs (AMD EPYC).", "r²SCAN+rVV10 single point, 14 runs (spin-polarised, light settings): from 7 s to 19 s (both of those: 24 atoms, 120 k-points) on 16 vCPUs (AMD EPYC), summing to 3.2 min.", "r²SCAN+rVV10 relaxation, 4 runs (spin-polarised): from 17 s (24 atoms, 48 k-points, 6 steps) to 26 s (12 atoms, 504 k-points, 3 steps) on 16 vCPUs (AMD EPYC), summing to 85 s.", "r²SCAN+rVV10 single point with band energies, 3 runs (24 atoms, 108 k-points, spin-polarised): from 23 s (bands at 15 k-points) to 64 s (bands at 35 k-points) on 16 vCPUs (AMD EPYC), summing to 2.4 min.", "Together these used 1.9 vCPU-hours."]}}